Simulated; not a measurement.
{"material": "amorphous Sn₅₅Si₂₈In₁₇ oxide", "family": "amorphous oxide semiconductors", "design": {"base": "Sn", "second": "In", "second_percent": 17, "third": "Si", "third_percent": 28, "fourth": null, "fourth_percent": 0}, "nominal_atomic_percent": {"In": 5.83, "O": 65.69, "Si": 9.61, "Sn": 18.87}, "method": "One cell of this glass, which learned potentials quenched from the melt and DFT then relaxed. One cell's values scatter about the glass's. Springs kept the hot anions from pairing. So fast a quench leaves more disorder than a real glass has, and the composition may really crystallise or unmix. VASP then calculated the cells in r²SCAN+rVV10 at one k-point, without spin. A cell counts as relaxed if no force is over 0.15 eV/Å. A learned potential proposes how the ions follow a strain or a field, and directions in which it slides are pinned. That can leave one cell's modulus a fifth too high. The moduli are Voigt's averages, an upper bound. Neighbours are counted within 1.32 times the cation's usual distance to its three nearest anions, and their means are over the cations. The mean bond length averages each kind of bond's median. The formation energy is from the elements' crystals and molecules, whose runs had their own cutoff and k-meshes, with no correction. The electrons' responses are plain r²SCAN's. The spectrum is of independent electrons on a finer mesh, with the empty bands raised by HSE06's shift. Tauc's line is fitted where α is 30,000 to 200,000 per cm, and no gap is given where it ends well below the cells' lowest transitions. The index is at 633 nm, from ε∞ in a finite field, with that spectrum's dispersion.", "check_against_measurements": {"summary": "Against measurements on dense films and bulk glasses of oxides and oxynitrides, this method's mean error, and its root-mean-square error in a change, were: density 1% low and 5% (45 cases); Young's modulus 18% low and 21% (29 cases); index 1% high and 3% (34 cases); dielectric constant κ 3% low and 37% (76 cases); Tauc gap 13% low and 23% (31 cases, and 1 with no value). Over amorphous materials of all sorts, they were 1% high and 2% for 50 bond lengths, and 1% high and 13% for 53 coordination numbers. No formation energy or thermal conductivity was compared.", "properties": {"density": {"bar": "met", "least_change_taken_as_resolved": "12%"}, "Young's modulus": {"bar": "missed, with an error in a change of 21% (23% among films), against a bar of 11% and 64% for predicting no change", "least_change_taken_as_resolved": "26%"}, "refractive index": {"bar": "missed, with an error in a change of 4.1% among films, against a bar of 3.5% and 19% for predicting no change", "least_change_taken_as_resolved": "7%"}, "dielectric constant κ": {"bar": "missed, with an error in a change of 37% (45% among films), against a bar of 15% and 90% for predicting no change", "least_change_taken_as_resolved": "57%"}, "mean bond length": {"bar": "missed, with an error in a change of 2.7% among films, against a bar of 2% and 22% for predicting no change", "least_change_taken_as_resolved": "4%"}, "mean coordination number": {"bar": "missed, with an error in a change of 13% (15% among films), against a bar of 10% and 69% for predicting no change", "least_change_taken_as_resolved": "17%"}}}, "atoms_in_the_cell": {"In": 6, "O": 67, "Si": 10, "Sn": 19}, "density_g_per_cm3": 5.284, "youngs_modulus_gpa": 97.21, "mean_coordination": 5.2, "mean_bond_length_angstrom": 1.985, "formation_energy_ev_per_atom": -2.06, "bulk_modulus_gpa": 79.152, "shear_modulus_gpa": 37.524, "failures": [], "structure_from_the_learned_potential": {"cubic_cell_side_angstrom": 11.093, "positions_angstrom": {"In": [[9.393, 8.205, 6.032], [6.055, 9.558, 6.661], [3.08, 10.102, 0.809], [6.122, 10.887, 10.532], [8.009, 0.529, 7.362], [8.025, 3.756, 9.15]], "O": [[2.13, 1.735, 5.683], [7.267, 6.805, 0.506], [8.2, 10.416, 10.913], [6.697, 7.425, 3.0], [9.847, 10.154, 3.44], [1.246, 3.356, 0.478], [10.793, 0.779, 10.228], [2.389, 1.008, 10.602], [7.362, 10.334, 2.442], [5.311, 5.662, 6.387], [3.585, 2.751, 2.371], [5.942, 4.446, 0.564], [6.763, 5.62, 9.458], [1.529, 10.578, 4.608], [0.305, 3.604, 6.535], [8.585, 7.723, 8.068], [4.091, 10.311, 10.009], [3.733, 1.231, 8.32], [5.203, 9.086, 4.635], [3.917, 2.999, 10.684], [4.448, 3.043, 6.406], [0.314, 1.212, 7.624], [6.098, 3.104, 8.35], [2.743, 7.683, 8.735], [0.277, 8.647, 1.419], [1.061, 2.764, 3.291], [2.825, 5.56, 1.15], [8.233, 0.907, 4.152], [2.442, 8.46, 3.301], [2.845, 7.64, 5.8], [8.145, 9.889, 6.196], [8.551, 1.716, 8.938], [8.101, 2.378, 6.197], [9.135, 7.619, 2.089], [4.069, 0.398, 4.165], [11.081, 8.137, 4.702], [6.023, 0.589, 6.443], [1.126, 5.599, 9.741], [2.069, 3.164, 9.013], [10.816, 5.988, 1.036], [10.808, 6.479, 6.63], [3.983, 5.294, 8.902], [6.746, 1.736, 10.959], [9.306, 1.023, 1.74], [9.81, 7.873, 10.549], [4.775, 6.788, 11.092], [4.935, 0.471, 1.365], [1.608, 10.506, 8.839], [4.287, 6.159, 3.561], [6.646, 4.5, 4.504], [6.959, 10.104, 8.69], [7.429, 7.233, 5.718], [6.713, 2.744, 2.596], [4.651, 9.053, 1.828], [10.517, 1.587, 5.243], [2.591, 8.081, 0.516], [10.025, 4.582, 8.976], [3.746, 10.211, 6.687], [7.849, 4.8, 7.214], [9.131, 3.374, 11.074], [10.045, 10.177, 8.331], [1.737, 10.977, 2.084], [5.447, 7.845, 7.705], [2.192, 5.432, 6.74], [8.014, 5.218, 2.42], [1.432, 5.671, 3.536], [8.97, 3.401, 3.92]], "Si": [[8.725, 0.035, 2.868], [7.589, 3.914, 3.237], [6.105, 5.864, 10.95], [2.967, 0.152, 9.283], [0.596, 2.062, 6.288], [10.308, 7.553, 0.957], [9.035, 2.098, 4.86], [7.782, 6.777, 2.03], [2.298, 2.636, 10.54], [0.111, 0.138, 8.813]], "Sn": [[4.12, 3.339, 8.57], [2.107, 4.192, 2.419], [8.747, 9.13, 9.471], [4.083, 1.052, 6.269], [2.856, 6.542, 10.32], [5.946, 6.505, 4.559], [0.549, 9.455, 3.172], [3.641, 7.269, 2.061], [5.532, 10.378, 3.014], [1.187, 6.557, 5.233], [7.017, 6.56, 7.647], [6.432, 3.644, 6.376], [2.243, 1.223, 3.51], [3.729, 6.68, 7.376], [10.763, 4.549, 10.837], [5.353, 2.603, 1.144], [8.943, 1.303, 10.927], [0.517, 5.054, 7.846], [3.15, 9.404, 4.969]]}}, "structure_relaxed_by_dft": {"cubic_cell_side_angstrom": 11.053, "positions_angstrom": {"In": [[9.367, 8.186, 6.006], [6.042, 9.522, 6.639], [3.059, 10.075, 0.801], [6.107, 10.873, 10.481], [8.015, 0.526, 7.329], [7.966, 3.73, 9.151]], "O": [[2.136, 1.745, 5.662], [7.235, 6.815, 0.484], [8.17, 10.372, 10.892], [6.654, 7.41, 2.979], [9.817, 10.114, 3.48], [1.23, 3.331, 0.481], [10.773, 0.771, 10.2], [2.393, 0.987, 10.557], [7.35, 10.254, 2.442], [5.285, 5.639, 6.364], [3.575, 2.741, 2.379], [5.904, 4.453, 0.587], [6.726, 5.595, 9.423], [1.527, 10.544, 4.614], [0.27, 3.589, 6.499], [8.553, 7.693, 8.041], [4.097, 10.258, 9.962], [3.727, 1.227, 8.278], [5.188, 9.021, 4.621], [3.898, 2.986, 10.643], [4.432, 3.043, 6.355], [0.313, 1.198, 7.59], [6.067, 3.077, 8.322], [2.694, 7.664, 8.691], [0.267, 8.66, 1.402], [1.042, 2.758, 3.285], [2.807, 5.531, 1.138], [8.18, 0.912, 4.137], [2.443, 8.434, 3.282], [2.83, 7.606, 5.779], [8.121, 9.858, 6.152], [8.536, 1.708, 8.914], [8.091, 2.379, 6.175], [9.104, 7.615, 2.079], [4.068, 0.388, 4.143], [0.004, 8.094, 4.684], [6.018, 0.601, 6.398], [1.109, 5.564, 9.715], [2.043, 3.147, 8.966], [10.793, 5.972, 1.054], [10.753, 6.456, 6.621], [3.964, 5.278, 8.882], [6.727, 1.764, 10.903], [9.283, 1.008, 1.752], [9.792, 7.819, 10.494], [4.741, 6.783, 11.047], [4.929, 0.475, 1.357], [1.608, 10.446, 8.794], [4.269, 6.108, 3.522], [6.634, 4.501, 4.484], [6.937, 10.071, 8.656], [7.413, 7.203, 5.691], [6.683, 2.739, 2.593], [4.634, 9.021, 1.812], [10.486, 1.558, 5.205], [2.552, 8.063, 0.507], [9.959, 4.561, 8.956], [3.74, 10.173, 6.678], [7.824, 4.77, 7.195], [9.094, 3.362, 0.024], [10.004, 10.129, 8.304], [1.724, 10.955, 2.08], [5.427, 7.818, 7.692], [2.181, 5.392, 6.728], [7.992, 5.216, 2.388], [1.419, 5.643, 3.53], [8.952, 3.4, 3.893]], "Si": [[8.695, 0.019, 2.876], [7.569, 3.915, 3.214], [6.07, 5.858, 10.909], [2.971, 0.129, 9.232], [0.594, 2.05, 6.255], [10.283, 7.535, 0.954], [9.01, 2.094, 4.831], [7.75, 6.775, 2.011], [2.278, 2.617, 10.497], [0.118, 0.126, 8.779]], "Sn": [[4.095, 3.334, 8.528], [2.099, 4.175, 2.412], [8.713, 9.088, 9.449], [4.084, 1.051, 6.235], [2.819, 6.524, 10.279], [5.907, 6.496, 4.541], [0.556, 9.426, 3.169], [3.627, 7.242, 2.036], [5.521, 10.331, 2.998], [1.178, 6.512, 5.23], [6.995, 6.529, 7.616], [6.417, 3.622, 6.344], [2.237, 1.225, 3.505], [3.713, 6.661, 7.357], [10.711, 4.534, 10.813], [5.328, 2.599, 1.141], [8.932, 1.294, 10.902], [0.493, 5.021, 7.825], [3.145, 9.365, 4.956]]}}, "run_times": ["melt and quench on the learned potential PET-MAD-S 1.6 (with VASP's single points, to correct its pressure), 6 runs (99 to 102 atoms): 3,164 to 5,698 s each on 16 vCPUs (AMD EPYC, Intel Xeon).", "r²SCAN+rVV10 relaxation in VASP, 6 runs (99 to 102 atoms): 625 to 1,746 s each on 16 vCPUs (AMD EPYC).", "r²SCAN response to a field in VASP, 4 runs (99 to 102 atoms): 1,455 to 2,463 s each on 16 vCPUs (AMD EPYC, Intel Xeon).", "r²SCAN+rVV10 force constants in VASP, 4 runs (99 to 102 atoms): 1,046 to 1,586 s each on 16 vCPUs (AMD EPYC).", "r²SCAN+rVV10 elastic constants in VASP, 5 runs (99 to 102 atoms): 1,037 to 1,636 s each on 16 vCPUs (AMD EPYC, Intel Xeon).", "HSE06 levels in VASP, 4 runs (99 to 102 atoms): 170 to 320 s each on 16 vCPUs (AMD EPYC, Intel Xeon).", "r²SCAN optical spectrum in VASP, 4 runs (99 to 102 atoms): 930 to 2,514 s each on 16 vCPUs (AMD EPYC, Intel Xeon).", "r²SCAN+rVV10 elastic constants in VASP, with no result: 1,874 s on 16 vCPUs (AMD EPYC)."]}